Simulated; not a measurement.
{"formula": "HgGeSe", "space_group": "C2/m", "property": "orbital make-up of the electronic states", "method": {"name": "r²SCAN+rVV10, with Löwdin's projections of the states", "program": "our DFT code", "known_error": "In our tests on 61 crystals, our DFT code and VASP agreed within 0.05 eV on a centre and 1 point on a share nine times in ten, but another choice of orbitals often changes a share by 10 to 60% of itself, and typically moves a centre by 0.1 eV, or by 0.3 for an early metal's d and 0.7 for a metal's p."}, "notes": ["Our DFT code projects the states on free atoms' orbitals, made orthogonal by Löwdin's method, and our own script averages over energy, so counts and shares are approximate.", "A shell's centre is the mean energy of the middle 80% of its filled states, over all its element's atoms, and its marks are the means around their 10% and 90% points. Its count includes its share of the bonds, so a formally empty shell has one too.", "Energies are from the Fermi level, and states are counted down to −17 eV. A shell may have gaps between its marks, so its centre is a mean and needn't be a level. Weight in a distant band can pull a mark far out, and the centre too.", "Densities of states are of both spins, and are converged to about 5%, except beside narrow peaks and in dips. Those at the Fermi level are averaged over about 0.1 eV, so beside a steep edge they take in its tail.", "The rest of the states lies in shells that aren't named, such as most elements' outer s, or in no orbital, as between the atoms. Most metals' empty p shells aren't projected on, so their neighbours' counts and shares take in part of that weight.", "These states are calculated without spin–orbit coupling, which would split Hg 5d and Se 4p."], "caution": "The crystal's structure or ground state is in some doubt; see the notes after the results.", "structure": {"cell": {"a": 17.924, "b": 3.582, "c": 5.022, "beta": 87.39}, "sites": [["Hg", "4i", 0.0407, 0, 0.2373], ["Ge", "4i", 0.3288, 0, 0.6037], ["Se", "4i", 0.1851, 0, 0.7471]], "relaxed_in": "r²SCAN+rVV10", "starting_structure": "a calculated one from the Alexandria database"}, "values": {"filled_shells": {"Hg 5d": {"electrons_per_atom": 10.0, "centre_eV": -7.01, "lower_mark_eV": -7.7, "upper_mark_eV": -6.4}, "Ge 4s": {"electrons_per_atom": 1.8, "centre_eV": -7.68, "lower_mark_eV": -11.8, "upper_mark_eV": -1.8}, "Ge 4p": {"electrons_per_atom": 2.2, "centre_eV": null, "lower_mark_eV": null, "upper_mark_eV": -1.6}, "Se 4p": {"electrons_per_atom": 4.3, "centre_eV": -3.67, "lower_mark_eV": -7.7, "upper_mark_eV": -1.5}}, "states_at_the_fermi_level_per_eV_per_atom": 0.11, "mean_states_per_eV_per_atom_in_ranges_from_the_fermi_level": {"−1.5 to 0 eV": 0.23, "−0.3 to 0 eV": 0.062, "0 to 0.3 eV": 0.16, "0 to 1.5 eV": 0.32}, "shares_at_the_fermi_level_percent": {"Ge 4p": 33, "Se 4p": 19, "Ge 4s": 10, "Hg 5d": 1, "the rest": 37}, "states_at_the_fermi_level_per_eV_per_atom_of_its_element": {"Hg 5d": 0.002, "Ge 4s": 0.031, "Ge 4p": 0.1, "Se 4p": 0.061}}, "ground_state": {"method": "r²SCAN+rVV10", "program": "our DFT code", "energy_above_hull_meV_per_atom": 131, "magnetic_order": "none"}, "notes_on_the_results": {"notes": ["Part of Ge 4p lies far down, among the s bands, which pull its lower mark down to −11.9 eV, and can pull its centre too, which comes out at −4.45 eV, so neither is given as a value.", "Within 1.5 eV of the Fermi level the density of states, per eV and atom and averaged over about 0.1 eV, is highest (0.53) at the upper end of that range. Within 1.5 eV of the Fermi level it is lowest (0.055) at −0.20 eV.", "The remaining notes are on the crystal's structure and ground state.", "The crystal's relaxation moved far from the starting structure.", "The crystal's strongest bonds, judged by their lengths, formed chains before its relaxation, and now form a three-dimensional network.", "Another structure of this formula, one from Alexandria in space group P2_1/m, lies 59 meV per atom below the crystal."]}, "run_times": {"this_property": ["Our DFT code, r²SCAN+rVV10 single point with density of states (6 atoms, 700 k-points, 4,693-point k-mesh for the density of states): 50 s on 16 vCPUs (AMD EPYC)."]}}